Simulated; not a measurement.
{"formula": "Tl3TaSe2S2", "space_group": "Fmm2", "property": "band gap", "method": {"name": "HSE06, without phonons or spin–orbit coupling, but for the values that name the coupling", "program": "dft", "known_error": "In our tests on 56 compounds of Tl, Pb or Bi, HSE06 without spin–orbit coupling missed the measured gap by 0.5 eV on average, and was usually too wide."}, "notes": ["The change that spin–orbit coupling makes to the gap is from HSE06 made self-consistent with it.", "In our tests on 16 gaps under 4 eV, HSE06 with the coupling was 0.2 eV narrower than measured on average, and it can be 1 eV narrower in an ionic crystal.", "Coordinates of k are in the reciprocal axes of the conventional cell."], "values": {"band_gap_eV": 2.55, "gap_type": "direct", "valence_top_at": "zone-boundary point k = (1, 0, 0)", "conduction_bottom_at": "zone-boundary point k = (1, 0, 0)", "least_direct_gap_eV": 2.55, "band_gap_with_spin_orbit_eV": 2.11, "gap_type_with_spin_orbit": "indirect", "least_direct_gap_with_spin_orbit_eV": 2.28}, "structure": {"cell": {"a": 10.621, "b": 11.318, "c": 7.804}, "sites": [["Tl", "4a", 0, 0, 0], ["Tl", "8b", 0.25, 0.25, 0.0539], ["Ta", "4a", 0, 0, 0.5081], ["Se", "8c", 0, 0.1771, 0.3356], ["S", "8d", 0.1716, 0, 0.6799]], "relaxed_in": "r²SCAN+rVV10", "starting_structure": "a calculated one from the Materials Project"}, "ground_state": {"method": "r²SCAN+rVV10", "program": "dft", "energy_above_hull_meV_per_atom": 0, "band_gap_eV": 2.21, "band_gap_with_spin_orbit_eV": 1.78, "magnetic_order": "none"}, "run_times": {"this_property": ["HSE06 single point with band energies, 2 runs (8 atoms): 8 s (3×3×3 k-mesh, bands at 3 k-points) and 32 s (45 k-points, bands at 7 k-points) on 16 vCPUs.", "HSE06+SOC single point with band energies (8 atoms, 3×3×3 k-mesh, bands at 3 k-points): 63 s on 16 vCPUs (AMD EPYC).", "Together these used 27 vCPU-minutes."]}}